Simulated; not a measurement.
{"film": "amorphous Ga–Zn oxide (Ga:Zn = 1:2)", "defect": "one H in an oxygen vacancy", "method": "Plane-wave PAW DFT in VASP 6.6.1, with the potentials In_d, Ga_d_GW, Zn, O and H, at 450 eV, in a periodic amorphous cell of about 72 metal atoms, made self-consistent at the one k-point (¼, ¼, ¼). Each run begins with a rough one in PBEsol, which in a charged cell gives a BRMIX warning, as it starts from neutral atoms. Every run is a single point at a structure that r²SCAN relaxed in our DFT code, in a cell that a learned potential had quenched. A defect's structure is a minimum from a search about one site. It needn't be the lowest there, nor its charge the stable one. The cell has one defect for about 100 O, and a uniform background cancels any charge. Its O are matched to the perfect film's by the least movement, which also names any vacant site, and a distance from the defect is from the nearest of that site and its H. r²SCAN and LAK are meta-GGAs, and HSE06 is a screened hybrid. A quadrupole coupling, as NMR sees it, is C_Q = eQV_zz/h, where V_zz is the largest principal value in size of the electric field gradient at the nucleus, with the atoms at rest and no spin. η is that tensor's asymmetry, from 0 to 1, and near 1 the sign of C_Q means little. Q is 2.85783 for ²H, −25.58 for ¹⁷O, 772 for ¹¹⁵In, 107 for ⁷¹Ga and 122 for ⁶⁷Zn, in mb (Pyykkö, Mol. Phys. 116, 1328, 2018), the last good to 8%. The cores are frozen, so their polarisation is left out. The atoms described are any H, any hydroxyl's O, the nearest metal to any H on metal and, where electrons are trapped, the nearby metal or pair of metals whose spheres gain most s electrons in r²SCAN. Beside an H, those must also match the metals that hold the electrons in our DFT code. If that leaves no O or no metal, the most changed one is added, which is that within 4 Å whose 1s level the defect moves most, up or down. In, Ga and Zn count as bonded to O within 2.65, 2.35 and 2.5 Å, and to H within 2.45, 2.2 and 2.25, and H to O within 1.3.", "film's_making": "The film is modelled by 7 cubic, periodic and stoichiometric cells of 156 atoms, with no surface and no hydrogen of their own. A learned potential cooled each from a melt, at 30 K/ps from 1,900 to 700 K, at no pressure. Most compositions were cooled more slowly, but those like this one then tend to crystallise. 1 more of this film's cells was dropped for beginning to crystallise. r²SCAN relaxed the cells to zero pressure, though a cube keeps a shear stress of about 1 GPa, and aged them: it put a vacancy (neutral, and +2) or a proton at each O, or a hydride beside each metal atom, relaxed, undid that and relaxed again, and kept any form that was over 0.04 eV lower with no O–O or metal–metal bond. A wider search can still find lower ones. A sputtered or ALD film isn't made so, and its structure may differ.", "known_errors": "Against PySCF's r²SCAN with all electrons in 11 small molecules, the gradients at In, Ga and Zn were on average 10 to 12% too small with the usual potentials, and 2 to 4% with semicore ones, which free the next s and p shells. With either they were about 4% too small at O, and 3% too large at H. In four cells of amorphous InGaZnO₄, semicore potentials raised In's by 10%, Ga's by 9% and Zn's by 4%. No value here is corrected for that. In five defects' cells with the usual potentials, a cutoff of 600 eV or four k-points moved an element's in r²SCAN by under 1% on average. No larger cell was tried, and no second code has repeated a film.", "lab_check": "Against seven measured couplings of Zn, Ga and O in crystalline oxides and hydroxides, r²SCAN's median miss was 20%, which misses our bar of 15%, LAK's 20% and HSE06's 18%. r²SCAN's were 20 to 26% too small at three Ga, 43% at the one Zn, and up to 17% too large at three O. With semicore potentials, which we tried afterwards, its median miss was 18%. We found none at In or H, or in a film.", "series": "Quadrupole couplings: single H atoms in oxygen vacancies in amorphous Ga–Zn oxide (Ga:Zn = 1:2)", "cell": {"name": "cell 6, site 126", "atoms_with_no_defect": "Ga24 Zn48 O84", "side_Å": 12.54, "film's_density_g/cm³": 5.14}, "charge": "+1", "hydrogen_is": "H on metal", "metals_about_the_vacant_site_in_the_perfect_film": "GaZn3", "atoms_within_4_Å_of_the_defect_or_described_below,_by_their_numbers_in_this_cell,_xyz_in_Å": "the vacant site: -0.04 -0.20 0.17; H 155: 0.00 0.00 0.00; Ga 13: 1.39 0.40 -0.64; Zn 62: -1.87 0.59 -0.81; Zn 63: -0.66 0.84 2.16; O 101: 2.32 -1.05 0.20; O 153: -0.66 1.81 -1.68; Zn 59: 1.02 -2.57 0.16; O 136: -2.23 1.18 0.98; O 120: -2.18 -1.28 -1.08; O 116: 0.94 -0.01 2.76; O 103: 2.14 2.01 -0.14; O 112: 1.74 0.04 -2.43; Zn 39: 0.05 0.95 -3.23; Zn 27: 2.75 -0.40 2.04; O 111: 1.00 -2.89 -1.67; O 105: -0.37 2.85 2.24; O 132: 0.76 -3.39 1.79; Zn 38: 1.35 3.17 1.25; Zn 30: -1.85 -1.87 -2.87; Zn 57: 0.91 -1.88 3.57; O 118: -2.00 0.29 3.58", "nuclei": [{"nucleus": "²H of atom 155", "is": "an H on metal", "neighbours_(and_how_many_O_each_metal_has)": "Ga at 1.58 Å (3 O), Zn at 2.12 Å (3 O); nearest O at 2.56 and 2.56 Å", "C_Q_MHz": {"r²SCAN": 0.07, "LAK": 0.072, "HSE06": 0.07}, "η": {"r²SCAN": 0.14, "LAK": 0.14, "HSE06": 0.14}}, {"nucleus": "¹⁷O of atom 101", "is": "the most changed O within 4 Å", "neighbours_(and_how_many_O_each_metal_has)": "Ga at 1.91 Å (3 O), Zn at 1.94 Å (4 O), Zn at 2.00 Å (4 O), Zn at 2.00 Å (3 O)", "from_the_defect_Å": 2.5, "in_the_perfect_film": "Ga at 1.90 Å (4 O), Zn at 1.91 Å (4 O), Zn at 1.97 Å (4 O), Zn at 2.12 Å (4 O)", "moved_from_there_Å": 0.21, "in_the_perfect_film_in_r²SCAN": {"C_Q_MHz": -2.77, "η": 0.95}, "C_Q_MHz": {"r²SCAN": -2.47, "LAK": -2.35, "HSE06": -2.6}, "η": {"r²SCAN": 0.54, "LAK": 0.5, "HSE06": 0.57}}, {"nucleus": "⁷¹Ga of atom 13", "is": "the nearest metal to an H on metal", "neighbours": "O at 1.84, 1.86 and 1.91 Å; H at 1.58 Å; nearest metal Zn at 2.96 Å", "from_the_defect_Å": 1.58, "in_the_perfect_film": "O at 1.84, 1.85, 1.87 and 1.90 Å; nearest metal Zn at 2.79 Å", "moved_from_there_Å": 0.11, "in_the_perfect_film_in_r²SCAN": {"C_Q_MHz": 17.8, "η": 0.66}, "C_Q_MHz": {"r²SCAN": 18.5, "LAK": 18.6, "HSE06": 19.0}, "η": {"r²SCAN": 0.99, "LAK": 0.98, "HSE06": 0.96}}], "other_atoms_within_4_Å": {"columns": "the atom (and its neighbours), its distance from the defect in Å, C_Q in MHz in the perfect film in r²SCAN, the same here in r²SCAN, LAK and HSE06, and η here in r²SCAN", "rows": ["Zn 62 (3 O and 1 H, was 4 O) 2.12 17.4 42.6 43.5 43.1 0.26", "Zn 63 (4 O, was 5 O) 2.33 -22.0 -25.9 -26.3 -27.2 0.79", "O 153 (GaZn2) 2.56 3.79 4.22 3.95 4.37 0.62", "Zn 59 (3 O, was 4 O) 2.59 27.2 49.2 49.9 50.2 0.68", "O 136 (Zn4) 2.70 -1.55 1.27 1.27 1.29 0.85", "O 120 (GaZn2) 2.71 4.60 4.21 3.89 4.34 0.32", "O 116 (Zn4) 2.77 -0.87 -1.78 -1.64 -1.84 0.43", "O 103 (GaZn2) 2.94 4.32 4.60 4.37 4.76 0.19", "O 112 (GaZn3) 2.99 -3.68 -3.86 -3.70 -4.00 0.50", "Zn 39 (4 O) 3.36 22.1 22.0 22.5 22.4 0.39", "Zn 27 (4 O) 3.36 -13.6 -14.1 -14.4 -14.7 0.26", "O 111 (GaZn2) 3.41 4.84 4.74 4.36 4.95 0.30", "O 105 (Zn4) 3.64 2.87 2.39 2.32 2.41 0.61", "O 132 (Zn4) 3.66 3.86 3.97 3.77 4.06 0.14", "Zn 38 (4 O) 3.67 -10.8 -11.2 -11.4 -11.6 0.40", "Zn 30 (4 O) 3.89 23.5 23.5 24.0 24.0 0.31", "Zn 57 (5 O) 3.90 -22.5 -23.4 -23.9 -24.2 0.34", "O 118 (GaZn3) 3.97 2.81 2.80 2.66 2.91 0.68"]}, "run_times": ["r²SCAN ground state, with core levels and field gradients, in VASP, 2 runs (156 atoms): 342 to 522 s each on 16 vCPUs (AMD EPYC).", "LAK ground state, with core levels and field gradients, in VASP (156 atoms): 633 s on 16 vCPUs (Intel Xeon).", "HSE06 ground state, with core levels and field gradients, in VASP (156 atoms): 2,469 s on 16 vCPUs (Intel Xeon)."]}